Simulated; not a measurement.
{"formula": "Bi12SiO20", "space_group": "I23", "property": "electric field gradients and quadrupole couplings", "method": {"name": "r²SCAN", "program": "dft", "known_error": "In our tests on 74 crystals, 83 quadrupole couplings of various elements lay typically 10% from the measured ones, and within 25% four times in five, though small ones can be far off."}, "notes": ["The gradients are for atoms at rest. Vzz is the tensor's principal value of largest size. A coupling is the size of eQVzz/h, for the isotope's tabulated quadrupole moment Q (Stone, IAEA, INDC(NDS)-0833, 2021, and for Bi arXiv:2503.19488). A site's number counts its element's sites in the structure's order. The gradients are calculated with harder PAW data than usual, which can change the gradients at elements other than Bi by about a tenth.", "Spin–orbit coupling is left out, which can move the gradients at and beside Bi. In our tests it moved some heavy elements' by next to nothing, and Bi's in Bi₂Se₃ by over half.", "The remaining notes are on the crystal's structure and ground state.", "With spin–orbit coupling a gap in r²SCAN is usually too narrow, so it needn't be nearer the real one than the gap without."], "caution": "The crystal's structure or ground state is in some doubt; see the notes after the results.", "values": {"sites": {"Bi": {"Vzz_1e21_V_per_m2": -63.2, "asymmetry": 0.18, "Vzz_axis": "at 23° to its shortest bond (to O)", "isotope": "209Bi", "quadrupole_coupling_size_MHz": 645, "highest_NQR_line_MHz": 107}, "Si": {"Vzz_1e21_V_per_m2": 0.0}, "O1": {"Vzz_1e21_V_per_m2": -6.13, "asymmetry": 0.0, "isotope": "17O", "quadrupole_coupling_size_MHz": 3.79, "highest_NQR_line_MHz": 1.14}, "O2": {"Vzz_1e21_V_per_m2": 3.43, "asymmetry": 0.0, "isotope": "17O", "quadrupole_coupling_size_MHz": 2.12, "highest_NQR_line_MHz": 0.637}, "O3": {"Vzz_1e21_V_per_m2": 6.06, "asymmetry": 0.72, "isotope": "17O", "quadrupole_coupling_size_MHz": 3.75, "highest_NQR_line_MHz": 1.04}}}, "structure": {"cell": {"a": 10.147}, "sites": [["Bi", "24f", 0.0162, 0.1759, 0.3178], ["Si", "2a", 0, 0, 0], ["O", "8c", 0.1972, 0.1972, 0.1972], ["O", "8c", 0.4061, 0.4061, 0.4061], ["O", "24f", 0.0136, 0.3667, 0.7503]], "relaxed_in": "r²SCAN", "starting_structure": "a measured one from the Crystallography Open Database"}, "ground_state": {"method": "r²SCAN", "program": "dft", "energy_above_hull_meV_per_atom": 0, "magnetic_order": "none"}, "notes_on_the_results": {"notes": ["By Löwdin's projections, Bi's p orbital along the axis of Vzz holds 0.68 electrons, and the two across it 0.52 each on average. These counts move charge from anions to cations, so they compare only between sites with like neighbours, and to about 0.03 electron. So small an imbalance says little about the gradient.", "The remaining notes are on the crystal's structure and ground state.", "The ground state's band edges weren't searched for again with spin–orbit coupling, so its gap with that may be too wide.", "Without spin–orbit coupling, a wide gap in r²SCAN of an oxide of Bi is typically within about 10% of the measured edge of absorption."]}, "run_times": {"this_property": ["r²SCAN single point with electric field gradients (33 atoms, 5×5×5 k-mesh, 800 eV cutoff): 44 s on 16 vCPUs (Intel Xeon).", "r²SCAN single point (33 atoms, 5×5×5 k-mesh): 11 s on 16 vCPUs (AMD EPYC).", "Together these used 15 vCPU-minutes."]}}